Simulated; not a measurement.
{"formula": "Co(CH4N2S)2(SCN)2", "space_group": "P-1", "property": "magnetic ground state among collinear orders", "method": {"name": "r²SCAN+rVV10", "program": "dft", "known_error": "On insulators without a U in our tests, it told rightly whether a magnet has a net moment or is an antiferromagnet in 124 of 135, missed measured ordered moments by 0.4 μB on average, and gave an order to 9 of 22 that really have none. Its competing phases and elements may have used one too. Put on one zero, their energies agreed within 0.13 meV per atom in nine of ten, but about one magnetic run in fifty ended in another state."}, "notes": ["The moments are spins alone, and a site's is that within a sphere whose radius is about 0.4 of its atom's shortest bond.", "Without a U, the gap in r²SCAN+rVV10 of a compound with moments on an open d shell can be several times too narrow."], "caution": "Some of these results are doubtful; see the notes after them.", "structure": {"cell": {"a": 3.785, "b": 7.47, "c": 10.063, "alpha": 92.1, "beta": 98.39, "gamma": 105.64}, "sites": [["Co", "1a", 0, 0, 0], ["C", "2i", 0.0587, 0.1799, 0.2902], ["C", "2i", 0.4744, 0.7036, 0.1946], ["N", "2i", 0.0954, 0.099, 0.1926], ["N", "2i", 0.4174, 0.4496, 0.7901], ["N", "2i", 0.4386, 0.8031, 0.3003], ["H", "2i", 0.3649, 0.4969, 0.6981], ["H", "2i", 0.3603, 0.9213, 0.2857], ["H", "2i", 0.4026, 0.5298, 0.8717], ["H", "2i", 0.5185, 0.7724, 0.3957], ["S", "2i", 0.0092, 0.2908, 0.424], ["S", "2i", 0.383, 0.7713, 0.0328]], "relaxed_in": "r²SCAN+rVV10", "starting_structure": "a measured one from the Crystallography Open Database"}, "values": {"magnetic_order": "antiferromagnetic", "kind_of_order_is_decided_in_this_method": true, "net_moment_μB_per_formula_unit": 0.0, "site_moments_μB": {"Co": [2.41, -2.41]}, "list_of_orders": [{"order": "the ground state's order (spins opposed in all of the Co–Co pairs at 3.78 Å, none at 7.41 Å and none at 10.06 Å)", "energy_meV_per_magnetic_atom": -2.4}, {"order": "spins opposed in all of the Co–Co pairs at 3.78 Å, none at 7.41 Å and all at 10.06 Å", "energy_meV_per_magnetic_atom": -2.4}, {"order": "spins opposed in all of the Co–Co pairs at 3.78 Å, all at 7.41 Å and all at 10.06 Å", "energy_meV_per_magnetic_atom": -2.3}, {"order": "spins opposed in all of the Co–Co pairs at 3.78 Å, all at 7.41 Å and none at 10.06 Å", "energy_meV_per_magnetic_atom": -2.2}, {"order": "parallel spins", "energy_meV_per_magnetic_atom": 0}]}, "ground_state": {"method": "r²SCAN+rVV10", "program": "dft", "energy_above_hull_meV_per_atom": 109}, "notes_on_the_results": {"notes": ["By their coarse meshes of k-points, the list's energies can be several meV off.", "Spins are opposed in all of the Co–Co pairs at 3.78 Å. The spins form alternating (1 −1 0) layers, 3.6 Å apart.", "This is the lowest state found from nine collinear starts. The list's distances and energies, per Co, are from rougher runs with fewer k-points, on the structure relaxed from parallel spins. With the two compared states relaxed and with the full k-points, this state lies 2.5 meV per Co below parallel spins. The list leaves out further states, from −0.4 up."]}}